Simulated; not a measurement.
{"formula": "USi2", "space_group": "I4_1/amd", "property": "relaxed structure and ground state", "method": {"name": "PBE", "program": "VASP 6.6.1", "in_general": "The crystal is relaxed with density functional theory in VASP, a plane-wave PAW code, using PBE, a GGA functional, with spin. DFT starts from a learned potential's guess (PET-MAD or PET-OMat) where that lies near the starting structure, and from the starting structure too where the guess goes far. A few collinear magnetic orders are tried wherever a moment survives, and the relaxation keeps the starting symmetry unless such an order lowers it. All this is at 0 K, for perfectly ordered crystals, without zero-point energy, spin–orbit coupling, a Hubbard U or long-range dispersion forces. VASP gives the energies, forces and stresses, and our own optimiser moves the atoms and the cell, with the stress corrected for the finite cutoff.", "caveats": ["The moments on uranium are the spins alone, without the orbital moment, which opposes the spin and is usually as large or larger. The real moments on uranium, and their order, may be quite different, and in many such metals they vanish.", "Spin–orbit coupling, which is left out, splits the 5f bands of uranium, and DFT can miss strong correlation in them, so the real states at the Fermi level may be quite different.", "Real samples usually lack some of their Si. This is the ideal structure, with none missing."]}, "notes": ["The moments on uranium are the spins alone, without the orbital moment, which opposes the spin and is usually as large or larger. The real moments on uranium, and their order, may be quite different, and in many such metals they vanish.", "Uranium has no stable isotope, so this crystal is radioactive."], "caution": "Some of these results are doubtful; see the notes after them.", "values": {"volume_Å3_per_atom": 17.99, "density_g_per_cm3": 9.05, "formation_energy_eV_per_atom": -0.346, "band_gap_eV": 0.0, "magnetic_order": "antiferromagnetic", "net_spin_moment_μB_per_formula_unit": 0.0, "largest_atomic_spin_moment_μB": 1.62}, "structure": {"origin_choice": 2, "cell": {"a": 3.901, "c": 14.185}, "sites": [["U", "4a", 0, 0.75, 0.125], ["Si", "8e", 0, 0.25, 0.2931]], "relaxed_in": "PBE", "starting_structure": "a calculated one from the Materials Project", "before_relaxation": {"space_group": "I4_1/amd", "origin_choice": 2, "cell": {"a": 3.86, "c": 14.062}, "sites": [["U", "4a", 0, 0.75, 0.125], ["Si", "8e", 0, 0.25, 0.2934]]}}, "notes_on_the_results": {"notes": ["Relaxed USi₂: space group I4_1/amd, 6 atoms in the primitive cell, 17.99 Å³ per atom, 9.05 g/cm³", "Neighbours: U has 12 Si (8 at 2.99 and 4 at 3.08 Å). Si has 3 Si (2 at 2.30 and 1 at 2.32 Å) and 6 U (4 at 2.99 and 2 at 3.08 Å). The shortest U–U distance is 3.90 Å.", "Formation energy: −0.346 eV per atom, from α-U (space group Cmcm) and Si (space group Fd-3m).", "Magnetism: antiferromagnetic, with no net moment. Spins are parallel out to 3.90 Å, and opposed in all of the U–U pairs at 4.05 Å and in none at 5.52 Å. The spins form alternating (001) layers, 3.5 Å apart. The moments within atomic spheres, whose radii are about 0.4 of each atom's shortest bond and so grow with it, are U ±1.62 μB.", "This is the lowest state found from seven collinear starts. On the structure relaxed from parallel spins, rougher runs with fewer k-points give the states these energies in meV per U, by the share of U–U pairs that are opposed: this order (none at 3.89 Å and all at 4.04 Å), −76; all at 3.89 Å and half at 4.04 Å, −60; half at 3.89 Å and 3/4 at 4.04 Å, −49; none at 3.89 Å and half at 4.04 Å, −24; parallel (1.1 μB on U), 0. With each relaxed and with the full k-points, this state lies 79 meV per U below parallel spins. The list leaves out further states, from −23 up.", "The fillings of the 5f orbitals in these states weren't compared, so some of the difference between them may not be a coupling of the spins. A test from parallel spins can end in the filling that they have here, and so can't rule that out.", "Band gap (PBE): none, so it is a metal. The density of states at the Fermi level, averaged over about 0.1 eV, is 1.19 per eV per atom. Spin–orbit coupling, which is left out, splits the 5f bands of uranium, and DFT can miss strong correlation in them, so the real states at the Fermi level may be quite different."]}, "run_times": {"this_calculation": ["VASP, PBE single point, 12 runs: from 13 s (6 atoms, 243 k-points, light settings) to 2.1 min (12 atoms, 144 k-points, spin-polarised, light settings) on 16 vCPUs, summing to 11 min.", "The learned potential PET-OMat, finite-difference Hessian to precondition DFT's relaxation, 2 runs (6 atoms): 9 to 14 s each on 4 vCPUs (AMD EPYC).", "VASP, PBE relaxation, 2 runs (6 atoms, 243 k-points, spin-polarised): 70 s (4 steps) and 94 s (3 steps) on 16 vCPUs.", "VASP, PBE single point with band energies (6 atoms, 400 k-points, bands at 127 k-points, spin-polarised): 63 s on 16 vCPUs (Intel Xeon).", "Together these used 4.0 vCPU-hours."]}}